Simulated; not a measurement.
{"title": "Diffusion of Hf through Ag, by vacancies", "series": ["Guests in Ag, on the host's site", "Hf in elemental metals, on the host's site"], "method": "Plane-wave PAW DFT in our DFT code, in a neutral periodic cell of the ideal crystal, of fixed size, at 0 K, with no zero-point energy or spin–orbit coupling. The learned potential PET-MAD-S 1.6 proposed starting structures, and gives none of the values. r²SCAN relaxed them with quicker settings: a 2×2×2 k-mesh, a smearing of 0.2 eV, coarser grids, larger cores for a host's late metals, and plane waves that fade out around 390 eV. r²SCAN's energies are single points at those structures, on a 6×6×6 mesh (interpolated from a coarser one) with that cutoff at 450 eV and a search for lower electronic and magnetic states, and are extrapolated from a smearing of 0.1 eV to none. PBEsol, RPBE and optB86b-vdW gave single points on the coarse mesh, with spin only where r²SCAN has moments and with those structures stretched to each one's own lattice, and take r²SCAN's correction for the mesh.", "search": "The potential found 4 forms and tried 26 paths between them. r²SCAN then made 5 relaxations, screened the saddles that could matter by single points, and made 3 climbing-image elastic bands, from bent starts. No saddle's vibrations were calculated. The search allows one vacancy, within 5.3 Å of the guest, and at most one host atom on a wrong site, so it leaves out clusters of vacancies. This is diffusion through the perfect lattice, while in a real film grain boundaries are often much faster.", "definitions": "The migration barrier is the highest saddle of the lowest path found on which the guest can travel without end, over the defect's lowest form. The pair has to travel as a whole, so the vacancy must also get round the guest, or leave it and come back. A binding energy is positive where the two attract. The activation energies are the highest saddle over the lone guest on its site, with and without the cost of making the vacancy, and hold at low temperature while few guests are paired. But where a vacancy costs less than the binding energy, most guests on these sites are paired in equilibrium, so the one with equilibrium vacancies counts from the pair, and equals the migration barrier. Clusters aren't allowed for. A guest that prefers another sort of site has to pay that difference too. A removed host atom joins the host. A relaxation volume is by how much the defect would swell a free crystal, and directions are on the conventional cell's three axes.", "known_errors": "Against measurements, the main method's activation energies were 7% off on average (0.23 eV, and at worst 32% too low, for Pt in Pt) for self-diffusion in 9 metals, and 6% off on average (0.22 eV, and at worst 17% too high, for Al in Zr) for 14 solutes in Ni, W, Ti and Zr. Differences between guests in one host were off by 0.28 eV, which is 74% of their mean size, and 10 of the 11 over 0.3 eV had the right sign. That misses our mark for the differences. The barrier wasn't checked apart from the other terms. In tests, a final mesh 1.6 times as dense moved 9 barriers by 0.01 eV on average (0.4% of their size, and 0.03 eV at most), and 21 vacancies' formation energies by 0.03 eV on average (1.4% of their size, and 0.13 eV at most). Cells of twice the size moved 14 barriers by 0.09 eV on average (3.0% of their size, and 0.39 eV at most), and 12 vacancies' formation energies by 0.07 eV on average (2.3% of their size, and 0.29 eV at most). VASP in our DFT code's place moved 7 barriers by 0.01 eV on average (0.3% of their size, and 0.02 eV at most), and 4 vacancies' formation energies by 0.01 eV on average (0.3% of their size, and 0.02 eV at most). The search can miss a lower path or form. Of 53 routes that a test searched again, twice as hard and with other potentials, 4 ended with a saddle or a resting form over 0.1 eV lower, and 2 with one that much higher, by up to 23% of the barrier. Binding energies are less sure in proportion. The denser mesh moved 7 of them by 0.03 eV on average (9% of their size, and 0.06 eV at most), and the larger cells moved 10 by 0.04 eV (10%, and 0.14 eV at most).", "host": {"name": "Ag", "structure": "face-centred cubic", "space_group": "Fm-3m (225)", "r²SCAN lattice constants, Å": [4.105, 4.105, 4.105], "r²SCAN bulk modulus, GPa": 104, "supercell": "108 sites, at least 12.31 Å from their images"}, "values": {"migration barrier, eV": {"r²SCAN": 0.94, "PBEsol": 1.0, "RPBE": 0.94, "optB86b-vdW": 0.97}, "vacancy's formation energy, eV": {"r²SCAN": 0.84, "PBEsol": 0.99, "RPBE": 0.64, "optB86b-vdW": 0.95}, "activation energy with equilibrium vacancies, eV": {"r²SCAN": 1.75, "PBEsol": 2.05, "RPBE": 1.54, "optB86b-vdW": 1.92}, "binding energy of the lowest pair, eV": {"r²SCAN": 0.03, "PBEsol": -0.06, "RPBE": 0.03, "optB86b-vdW": -0.01}, "activation energy at a fixed concentration of vacancies, eV": {"r²SCAN": 0.91, "PBEsol": 1.06, "RPBE": 0.9, "optB86b-vdW": 0.97}, "r²SCAN binding energy of a pair 5.03 Å apart, eV": 0.03, "the path's highest hop that moves the guest": {"in which": "the guest moves 2.72 Å", "its top over the lowest pair, eV": {"r²SCAN": 0.94, "PBEsol": 1.0, "RPBE": 0.94, "optB86b-vdW": 0.97}}, "directions": "That barrier is for travel in all three dimensions.", "agreement": "r²SCAN, PBEsol, RPBE and optB86b-vdW put the migration barrier from 0.94 to 1.00 eV, a spread of 6% of r²SCAN's value."}, "rates": {"about": "Each is log₁₀ of a rate in s⁻¹, as ν exp(−E/kT) with that functional's energy. ν is 1.7 THz, the frequency in a sine-shaped well of the limiting hop's r²SCAN height, length and mass. That leaves out the entropy and the number of equivalent hops, which can add two or more decades, and an error of 0.1 eV is 0.75 decades at 400 °C.", "one pair's passages over the highest saddle": {"100 °C": {"r²SCAN": -0.4, "PBEsol": -1.3, "RPBE": -0.4, "optB86b-vdW": -0.8}, "400 °C": {"r²SCAN": 5.2, "PBEsol": 4.7, "RPBE": 5.2, "optB86b-vdW": 5.0}, "800 °C": {"r²SCAN": 7.8, "PBEsol": 7.5, "RPBE": 7.8, "optB86b-vdW": 7.7}}, "one guest atom's, with equilibrium vacancies": {"100 °C": {"r²SCAN": -11.4, "PBEsol": -15.5, "RPBE": -8.6, "optB86b-vdW": -13.7}, "400 °C": {"r²SCAN": -0.9, "PBEsol": -3.1, "RPBE": 0.7, "optB86b-vdW": -2.1}, "800 °C": {"r²SCAN": 4.0, "PBEsol": 2.6, "RPBE": 5.0, "optB86b-vdW": 3.2}}}, "the lowest form, in r²SCAN": {"form": "The guest is on a site of Ag, 0.02 Å from its centre. Empty site: Ag (5.0 Å from the guest).", "guest's nearest atoms' distances, Å": {"Ag": [2.9, 2.91, 2.91, 2.91, 2.91, 2.91, 2.92, 2.92, 2.92, 2.92, 2.92, 2.92]}, "guest's Bader charge, e": 1.66, "guest's Bader volume, Å³": 14.5, "guest's moment, μB": 0.0, "relaxation volume, Å³": -2.4, "atoms around the guest (x y z from it, Å)": "Ag -2.05 -0.01 -2.05; Ag 0.00 2.06 -2.05; Ag -2.05 2.07 0.00; Ag 2.06 -2.06 0.00; Ag 0.00 -2.06 2.06; Ag -2.05 0.01 2.07; Ag 2.07 0.01 -2.05; Ag 2.07 0.01 2.07; Ag -0.02 -2.08 -2.05; Ag -2.05 -2.08 -0.02; Ag 0.01 2.07 2.07; Ag 2.07 2.07 0.01"}, "the highest saddle, in r²SCAN": {"on a hop in which": "the guest moves 2.72 Å", "guest's nearest atoms' distances, Å": {"Ag": [2.73, 2.73, 2.73, 2.73, 3.08, 3.08, 3.1, 3.1]}, "guest's Bader charge, e": 1.61, "guest's Bader volume, Å³": 17.7, "guest's moment, μB": 0.0, "relaxation volume, Å³": -1.8, "atoms around the guest (x y z from it, Å)": "Ag -1.06 1.06 -2.28; Ag -1.06 1.06 2.28; Ag 1.07 -1.07 2.27; Ag 1.07 -1.07 -2.27; Ag -0.95 2.93 0.00; Ag -2.93 0.95 0.00; Ag 0.96 -2.95 0.00; Ag 2.95 -0.96 0.00"}, "path": {"about": "Energies here are r²SCAN's with the quicker settings, over form A, which is the lowest with the final ones. These hops can be repeated without end, and each round advances the guest by 1.45 Å along [1 0 -1] on average.", "forms": {"A": {"energy, eV": 0.0, "form": "The guest is on a site of Ag, 0.02 Å from its centre. Empty site: Ag (5.0 Å from the guest)."}, "B": {"energy, eV": 0.02, "form": "The guest is on a site of Ag, 0.0 Å from its centre. Empty site: Ag (4.1 Å from the guest)."}, "C": {"energy, eV": 0.14, "form": "The guest is on a site of Ag, 0.09 Å from its centre. Empty site: Ag (2.8 Å from the guest)."}}, "hops": [{"from": "A", "to": "B", "in which": "an atom of Ag moves 2.83 Å", "top, eV": 0.62}, {"from": "B", "to": "C", "in which": "an atom of Ag moves 2.79 Å", "top, eV": 0.6}, {"from": "C", "to": "C", "in which": "the guest moves 2.72 Å", "top, eV": 0.94}, {"from": "C", "to": "B", "in which": "an atom of Ag moves 2.79 Å", "top, eV": 0.6}, {"from": "B", "to": "A", "in which": "an atom of Ag moves 2.83 Å", "top, eV": 0.62}]}, "run_times": ["r²SCAN relaxation of the perfect supercell, in our DFT code (108 atoms): 87 s on 16 vCPUs (AMD EPYC).", "r²SCAN single points at the full cutoff, on the fine mesh with a search for lower electronic states, and on the coarse mesh, in our DFT code, 6 runs (107 to 108 atoms): 39 to 44 s each on one H100.", "single points in PBEsol, RPBE, optB86b-vdW, in our DFT code, 4 runs (107 to 108 atoms): 11 to 20 s each on one H100.", "relaxations of a reference crystal or molecule in each functional, in our DFT code, 4 runs (1 to 2 atoms): 9 to 24 s each on 8 vCPUs (AMD EPYC, Intel Xeon).", "a search for forms and paths with the learned potential PET-MAD-S 1.6, which only proposes structures (107 atoms): 587 s on 8 vCPUs (AMD EPYC).", "a stretch of the search for the lowest path, which is many r²SCAN relaxations and elastic bands, in our DFT code (107 atoms): 53 s on one H100.", "a search for single sites' forms with the learned potential PET-MAD-S 1.6, which only proposes structures, 2 runs (107 to 108 atoms): 60 to 145 s each on 4 vCPUs (AMD EPYC, Intel Xeon).", "r²SCAN relaxations of one site, in our DFT code, 2 runs (107 to 108 atoms): 76 to 93 s each on 8 vCPUs (AMD EPYC, AMD EPYC 9755)."]}